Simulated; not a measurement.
{"film": "Rh", "face": "Rh(111)", "precursor": "Rh(cod)Cp", "co_reactants": ["H2O"], "abbreviations": {"cod": "1,5-cyclooctadiene, C8H12", "CpH": "cyclopentadiene, C5H6", "Cp": "cyclopentadienyl, C5H5"}, "about": "A calculated cycle of thermal atomic layer deposition (ALD), in growth on one face of the film itself, so it says nothing of nucleation on another material. Its values are calculated, and use a measurement only where they say so. The precursor and the process may never have been tried, and volatility wasn't calculated. * marks an adsorbed species, (g) a gas and (s) a solid. Formulas show which atoms are joined, and no multiple bonds.", "caveat": "In rev-vdW-DF2's tests of this slab with Cl, CO and an adatom, a finer k-mesh than the energies' moved an energy of adsorption by up to 0.01 eV (0.6%), a wider cell (where the site was the same) by 0.04 eV (2.1%), and more held layers by 0.06 eV (3.0%), where the percentages are of those energies' mean size. The clean slab has no moment in rev-vdW-DF2, but r²SCAN+rVV10 has a magnetic state that is 3 meV an atom lower, which isn't used.", "series": ["Thermal ALD on Rh(111) with H2O, in which the metal's precursor changes", "Thermal ALD on Rh(111) from Rh(cod)Cp, in which the co-reactant changes", "Thermal ALD from Rh(cod)Cp and H2O, in which the film or its face changes"], "conditions": "Rh(cod)Cp at 10 Pa for 2 s, then H2O at 100 Pa for 10 s, each followed by 5 s in vacuum.", "method": {"slab": "The slab was cut from the crystal at rev-vdW-DF2's lattice (a = 3.811 Å), and is 6.6 Å thick, with its lowest 50% of atoms held.", "dft": "Plane-wave PAW DFT in our DFT code. Each adsorbed fragment and each step was calculated alone on a slab about 11 to 14 Å wide. Learned potentials proposed poses and paths, and rev-vdW-DF2 gave the structures and the adsorbates' harmonic vibrations. r²SCAN+rVV10, optB88-vdW and RPBE are single points on those. optB88-vdW is close kin to rev-vdW-DF2, so their agreement shows little. RPBE has no dispersion, and can leave a molecule unbound on those structures, which acts as a false barrier to its landing, so its kinetics means little for bulky precursors.", "network": "The steps were listed by rule: the loss of each ligand, the scissions of small fragments, chosen transfers of H and of ligands, and the ways to volatile products. A step outside that list may be faster. A metal complex or silane that any of our cycles doses is taken only in the pose in which it lands, even where a step makes it on the face. Some have a form that is lower by 0.2 to about 2 eV, so such a step can be far too slow. A larger ligand breaks down only by the one or two routes that a rough search with the learned potential PET-MAD found easiest, and takes H in one order. That choice matters: for one Ru precursor, adding other cycles' carbon fragments cut the growth 7 to 600 times, and the precursor's own deposition thousands of times.", "rates": "Harmonic transition-state theory, on the adsorbates' own modes less a saddle's lowest, with those under 50 cm⁻¹ raised to that, and ideal gases with their full entropy. There's no tunnelling, and equivalent paths count once. Diffusion and a molecule's landing in its adsorbed state are assumed to have no barrier. An atom joins or leaves a solid, with no barrier, as a bare adatom. On a flat face a lone one usually lies well above the solid, so the last ligand may leave more easily at a real step or island. A metal atom can also do so with one of the face's O, as at a kink, and in a further run with one halogen. Either can give etching, which may or may not be real. Where DFT's layers of a compound film's own elements, or of Al or Zn, gather into islands, atoms also pass straight between those and the solids, which can speed etching as well as growth, though a step's values are a lone adatom's. Other atoms first have to leave theirs.", "simulation": "Our own mean-field rate equations, with 15 sites a nm² and nothing fitted to measurements, ran from the clean face for up to 100 cycles. Residues can go on building up for thousands, so even a growth that isn't marked as still changing may later fall, or stop. By-products never return, one with a metal, Si or B but no C or H leaves no faster than its vapour pressure in that functional allows (where it isn't also a reactant, and the calculated solids and 100 Pa of O2 can make it up; RPBE's is often many powers of ten above the others', and can give false etching), and the face keeps its structure. In a cycle, residues stay on top and block the face, and a solid that their chemical potentials favour is only noted. The precursor was also run by itself, on the steps that all its cycles on this face share, and once more with its metal's carbides, nitrides, oxides and phosphides free to grow and one atomic layer of the film within reach. Any carbon of its own can also become graphite, with no barrier, in a third such run, and in no other. In those three its own O, and its N except on a nitride, are crowded as its other fragments are. No other solid has a surface of its own, so the model can miss the growth of an oxide that ends a real window. The cycles ended sooner only where they repeated exactly, or were very slow to integrate. Any others are marked as still changing if their deposit varied by over 5% plus 0.005 atoms a nm² in the last 30, unless they swing. A swing's mean can depend on the time steps. Bare foreign adatoms that are under 1e-20 a site name no solid, unless the face also holds islands of them, or bare carbon chains.", "crowding": "A fragment's binding weakens as in DFT's layers of it, or of one with the same two or more atoms other than H, and steeply beyond the densest, which a small cell can make too sharp for a large ligand. Any other, and NH3, is raised by the layer's spreading pressure times its van der Waals footprint, and if it's volatile by at most its binding. Any attraction in DFT's layers is left out, unless single atoms gather into islands. A gas with a calculated vapour pressure counts as volatile above 1e-4 Pa, a sharp switch that can itself start or stop the growth. Only this cycle's own layers lend their curves, so another cycle on this face may crowd the same fragment differently. A molecule that may lie on top of the layer takes almost no room, so one that evaporates slowly can pile up past a layer. A metal complex's saddle is raised as its reactants are, and any other by the mean of its two sides. There are no hydrogen bonds between unlike species, so NH3 and H2O are hindered too much. In 5678 of our rev-vdW-DF2 calculations of a fragment or a saddle in a layer of another, made after this rule was chosen, the mean rise was 0.52 eV, and 0.80 eV by this rule, whose mean error was 0.50 eV (77% of the rises' mean size). 40% of those layers were of O, CO, Cl or F, and 75% on pure metals. A full layer can jam, since a step's products need their whole size in it, which can give a false lack of growth. Growth can be very sensitive to those sizes: making one residue 7% smaller cut one cycle's a hundredfold, and giving fragments that differ only in H their own sizes, in place of one, moved some onsets by over 200 K, in several functionals alike. The model also assumes that H crowds only H, that bare metal atoms crowd only each other, that a co-reactant's own O, N, halogen, Si, B, Al or Zn species crowd only each other (but for O beside a halide or oxide precursor), and that all the rest crowd each other. In DFT's layers those groups do crowd each other. The assumption stands in for a real layer's defects and for reactions on top of it, so the groups' amounts can add up to more than a real face holds. One further run has a single group. Where a layer was calculated in two cells, and its lone fragment binds more strongly in the wider one than in the narrower, that gain counts as part of the crowding here, also for the fragments that take its curve, and so isn't in the printed steps."}, "checks_against_measurements": ["This model missed our pass mark against published processes (70% of each outcome right, and temperatures within 50 K, better than guessing their median and 75% in order). So did an earlier version, whose cases guided its changes. It ran at its own doses, on flat faces, and is fitted to no case, but wasn't built blind to any. Growth counted, self-limited or not, at any temperature that the paper tried, unless one foreign solid stayed favoured. The figures are rev-vdW-DF2's. Its new cases are too few for a pass. Of 6 processes that grew the metal, it grew it in 3, but all of those are just old cases with one more dose. In 6 that grew an oxide or a nitride, it grew no metal, but nothing else either. For 7 precursors, its temperatures of decomposition were a mean 219 K from the published ones (42% of the absolute temperature; +162 K with its sign), or 120 K (23%; +40 K) if their carbon can become graphite, against 85 K for guessing their median. Many of the published ones are only upper bounds, and one is disputed. On the old cases, which are no test of the changes, it grew the metal in 19 of the 24 that did (RPBE in 4, and rev-vdW-DF2 in 2 if every adsorbate crowds every other), and wrongly in 3 of the 11 that didn't. It was off by 78 K (16%; +58 K) in 18 lowest reported temperatures of growth, against 47 K for guessing, and by 267 K (50%; +255 K) in 8 of decomposition, or 126 K (24%; +37 K) with graphite, against 86 K. Temperatures outside 50 to 650 °C count as those ends, and without graphite 9 of the 15 precursors didn't decompose below 650 °C. Most of the processes that grew the metal burn the ligands of Ru, Rh or Ir, and none confirms the model's growth from a chloride, or of a silicide or an aluminide.", "Against the tabulated enthalpies of 26 whole reactions of 12 precursors (halides, carbonyls and RuO₄), for each molecule of precursor, the mean absolute error was 1.57 eV (47% of the mean size) in rev-vdW-DF2, 1.59 (47%) in r²SCAN+rVV10, 1.94 (57%) in optB88-vdW and 1.76 (52%) in RPBE. Every one was too far uphill in every method, so the methods' spread doesn't show this error. VASP repeated three of them in all but RPBE, and was a further 0.05 to 0.36 eV uphill (2% to 13% of the error). In rev-vdW-DF2, 93 differences between them of over 0.3 eV (5.1 on average) were 15% off, and 95% had the right sign. So rev-vdW-DF2 missed our pass mark (0.5 eV and 15%). For 3 that burn two precursors' ligands, the mean absolute error was 5.53 eV (8.9% of the mean size) in rev-vdW-DF2, 4.46 (7.1%) in r²SCAN+rVV10, 5.67 (9.1%) in optB88-vdW and 4.88 (7.8%) in RPBE. So rev-vdW-DF2 missed our pass mark (the same).", "Against 15 barriers of small molecules on Ru, Rh, Ir and NiAl, derived from measurements (three are those of functionals that match molecular beams, one of them RPBE), the mean absolute error was 0.41 eV (46% of the mean size) in rev-vdW-DF2, 0.50 (55%) in r²SCAN+rVV10, 0.35 (39%) in optB88-vdW and 0.16 (18%) in RPBE. On average rev-vdW-DF2 put the 7 from the gas 0.56 eV (77%) too low, the 5 splittings on the surface 0.29 eV (31%) too low and the 3 recombinations 0.28 eV (22%) too high. In rev-vdW-DF2, 29 differences between them of over 0.2 eV (0.87 on average) were 58% off, and 86% had the right sign. So rev-vdW-DF2 missed our pass mark (0.2 eV and 25%, with differences under 50% off and 85% right in sign). RPBE met it. Trends between faces are barely tested. No measured case had a halogen, a precursor or a large ligand, or was on Mo or a silicide.", "Against 9 binding energies of H, O and small molecules on Ru, Rh and Ir, derived from measurements, the mean absolute error was 0.33 eV (29% of the mean size) in rev-vdW-DF2, 0.49 (43%) in r²SCAN+rVV10, 0.33 (29%) in optB88-vdW and 0.29 (25%) in RPBE. In rev-vdW-DF2, all of them were too strong. RPBE's error is mostly that of NH₃ and two alkanes, which it binds too weakly or not at all. In rev-vdW-DF2, 7 differences between them of over 0.2 eV (0.61 on average) were 25% off, and 100% had the right sign. So rev-vdW-DF2 missed our pass mark (0.2 eV and 25%, with differences under 50% off and 85% right in sign). Trends between faces are barely tested. No measured case had a halogen, a precursor or a large ligand, or was on Mo or a compound."], "this_network": {"fragments": 79, "steps": {"with a saddle": 108, "with an estimated top": 3}, "layers": 13}, "how_steps_are_given": "Each functional's list is the reaction energy and the barrier (electronic, in eV), and log10 of the rate constant per second at 200, 300 and 400 °C. All are for the bare face, and count from reactants that lie apart, so crowding changes them. A rate is the constant times each reactant's coverage, and a landing's is for one site at its dose's pressure. The bonds and the prefactor are rev-vdW-DF2's, and the prefactor goes with the electronic barrier at 300 °C. The lists of fastest steps rank only scissions, chosen transfers and desorption, and not additions or most other reverse steps, which may be faster.", "cycle": {"simulation": "rev-vdW-DF2's at 400 °C", "outcome": "self-limited growth", "its last cycle's balance for each Rh atom, to two figures, without traces but with side reactions, which an endless supply of gas can make huge": "Rh(cod)Cp(g) + 25 H2O(g) → Rh(s) + 12 CO2(g) + 1.4 CO(g) + 33 H2(g)", "route": "One closed route along that cycle's net flows, for one unit of Rh. Others run beside it, so its net reaction needn't be the balance.", "net": {"reaction": "Rh(cod)Cp(g) + 26 H2O(g) → Rh(s) + 13 CO2(g) + 69/2 H2(g)", "electronic energy, and free energy at 200, 300 and 400 °C with each gas at 1 bar, in eV": {"rev-vdW-DF2": [11.85, -4.87, -7.08, -9.39], "r²SCAN+rVV10": [14.61, -2.11, -4.33, -6.64], "optB88-vdW": [10.41, -6.31, -8.52, -10.83], "RPBE": [10.41, -6.31, -8.53, -10.84]}, "agreement": "The functionals agree on the sign at 300 °C, where they differ by up to 4.20 eV, or 59% of its mean size.", "by_other_methods": {"about": "Enthalpy at 298 K, partly from measurement. The gases and the solid's free atoms are in each method, in Gaussians, with rev-vdW-DF2's vibrations. The atoms condense by their elements' measured enthalpies of sublimation (CRC Handbook, 2000), and a compound forms from its elements in rev-vdW-DF2. It has no spin–orbit coupling, whose lowering of a heavy atom would put deposition further downhill. No rate or simulation uses it. Against the tabulated enthalpies of 12 reductions of gaseous halides and oxides by H₂, the mean absolute error was 0.46 eV (20% of the mean size) in ωB97M-V, 0.55 (23%) in ωB97M(2) and 0.35 (15%) in CCSD(T). So ωB97M-V missed our pass mark (0.5 eV and 15%). On the 26 reactions by which the slabs' methods were checked, the mean absolute error was 0.72 eV (21% of the mean size) in ωB97M-V, 0.85 (25%) in ωB97M(2) and 0.32 (9.4%) in CCSD(T). On the 3 that burn ligands, the mean absolute error was 1.68 eV (2.7% of the mean size) in ωB97M-V, 1.68 (2.7%) in ωB97M(2) and 0.32 (2.1%) in CCSD(T) (on the 1 that gave a value). No scored case had Rh or Ir.", "enthalpy_at_25_°C_eV": {"CCSD(T)": 10.84, "ωB97M-V": 10.38, "ωB97M(2)": 10.09}}}, "doses": [{"dose": "Rh(cod)Cp", "sum": "Rh(cod)Cp(g) → Rh(s) + 3 CCHCHC* + 11/2 H2(g) + C*", "steps": [{"step": "Rh(cod)Cp(g) → Rh(cod)(Cp)*", "rev-vdW-DF2": [-1.54, 0.0, 3.7, 3.6, 3.6], "r²SCAN+rVV10": [-1.93, 0.0, 3.7, 3.6, 3.6], "optB88-vdW": [-1.51, 0.0, 3.7, 3.6, 3.6], "RPBE": [0.18, 0.18, -3.3, -2.9, -2.5]}, {"step": "Rh(cod)(Cp)* → Rh(cyclo[CCHCHCHCH])(cod)* + H*", "rev-vdW-DF2": [-1.94, 0.51, 8.7, 9.4, 10.0], "r²SCAN+rVV10": [-2.09, 0.53, 8.5, 9.3, 9.8], "optB88-vdW": [-1.91, 0.46, 9.2, 9.8, 10.3], "RPBE": [-1.05, 0.65, 7.2, 8.2, 8.9], "bonds_at_the_saddle": "C–H 1.43 Å", "log10_prefactor": 13.9}, {"step": "Rh(cyclo[CCHCHCHCH])(cod)* → Rh(cod)* + cyclo[CCHCHCHCH]*", "rev-vdW-DF2": [0.57, 0.72, 5.7, 7.0, 7.9], "r²SCAN+rVV10": [0.56, 0.74, 5.5, 6.8, 7.8], "optB88-vdW": [0.55, 0.67, 6.2, 7.4, 8.3], "RPBE": [0.36, 0.54, 7.6, 8.6, 9.2], "bonds_at_the_saddle": "Rh–C 3.29 Å", "log10_prefactor": 13.3}, {"step": "Rh(cod)* → Rh(cyclo[CH2CH2CHCHCH2CHCHCH])* + H*", "rev-vdW-DF2": [0.12, 0.98, 3.3, 4.9, 6.0], "r²SCAN+rVV10": [0.09, 0.9, 4.1, 5.5, 6.6], "optB88-vdW": [0.18, 1.06, 2.4, 4.2, 5.4], "RPBE": [0.2, 1.36, -0.8, 1.5, 3.2], "bonds_at_the_saddle": "C–H 1.18 Å", "log10_prefactor": 13.5}, {"step": "Rh(cyclo[CH2CH2CHCHCH2CHCHCH])* → Rh* + cyclo[CH2CH2CHCHCH2CHCHCH]*", "note": "Its top is the highest of several saddles.", "rev-vdW-DF2": [0.19, 1.14, 1.4, 3.3, 4.5], "r²SCAN+rVV10": [-0.02, 1.01, 2.8, 4.4, 5.5], "optB88-vdW": [0.3, 1.21, 0.6, 2.6, 4.0], "RPBE": [1.02, 1.96, -7.3, -4.0, -1.6], "bonds_at_the_saddle": "Rh–C 2.02 Å", "log10_prefactor": 13.3}, {"step": "cyclo[CH2CH2CHCHCH2CHCHCH]* → cyclo[CH2CHCHCHCH2CHCHCH]* + H*", "rev-vdW-DF2": [-0.43, 0.4, 9.9, 10.5, 10.9], "r²SCAN+rVV10": [-0.5, 0.38, 10.1, 10.6, 11.0], "optB88-vdW": [-0.34, 0.5, 8.9, 9.6, 10.2], "RPBE": [-0.25, 0.55, 8.4, 9.2, 9.8], "bonds_at_the_saddle": "C–H 1.48 Å", "log10_prefactor": 14.0}, {"step": "cyclo[CH2CHCHCHCH2CHCHCH]* → cyclo[CCHCH2CHCHCHCH2CH]* + H*", "rev-vdW-DF2": [0.06, 0.55, 8.6, 9.4, 10.0], "r²SCAN+rVV10": [0.03, 0.55, 8.5, 9.3, 9.9], "optB88-vdW": [0.13, 0.62, 7.8, 8.7, 9.4], "RPBE": [0.11, 0.61, 7.9, 8.8, 9.5], "bonds_at_the_saddle": "C–H 1.62 Å", "log10_prefactor": 14.2}, {"step": "cyclo[CCHCH2CHCHCHCH2CH]* → cyclo[CCCH2CHCHCHCH2CH]* + H*", "rev-vdW-DF2": [-0.12, 0.45, 9.4, 10.1, 10.5], "r²SCAN+rVV10": [-0.14, 0.46, 9.3, 10.0, 10.4], "optB88-vdW": [-0.06, 0.51, 8.8, 9.5, 10.1], "RPBE": [-0.08, 0.5, 8.9, 9.6, 10.1], "bonds_at_the_saddle": "C–H 1.57 Å", "log10_prefactor": 14.0}, {"step": "cyclo[CCCH2CHCHCHCH2CH]* → cyclo[CCCH2CHCHCCH2CH]* + H*", "rev-vdW-DF2": [-0.08, 0.58, 8.2, 9.0, 9.6], "r²SCAN+rVV10": [-0.11, 0.59, 8.0, 8.9, 9.5], "optB88-vdW": [0.08, 0.73, 6.6, 7.7, 8.5], "RPBE": [0.13, 0.79, 6.0, 7.2, 8.1], "bonds_at_the_saddle": "C–H 1.52 Å", "log10_prefactor": 14.1}, {"step": "cyclo[CCCH2CHCHCCH2CH]* → cyclo[CCCH2CHCHCCHCH]* + H*", "rev-vdW-DF2": [-0.29, 0.53, 9.0, 9.7, 10.3], "r²SCAN+rVV10": [-0.36, 0.49, 9.4, 10.1, 10.6], "optB88-vdW": [-0.18, 0.66, 7.6, 8.6, 9.3], "RPBE": [-0.19, 0.64, 7.9, 8.8, 9.5], "bonds_at_the_saddle": "C–H 1.49 Å", "log10_prefactor": 14.4}, {"step": "cyclo[CCCH2CHCHCCHCH]* → cyclo[CCCHCHCCHCHCH]* + H*", "rev-vdW-DF2": [-0.32, 0.69, 7.0, 8.1, 8.8], "r²SCAN+rVV10": [-0.42, 0.64, 7.4, 8.4, 9.2], "optB88-vdW": [-0.28, 0.76, 6.1, 7.4, 8.3], "RPBE": [-0.28, 0.75, 6.2, 7.5, 8.3], "bonds_at_the_saddle": "C–H 1.48 Å", "log10_prefactor": 14.1}, {"step": "cyclo[CCCHCHCCHCHCH]* → CCHCHCHCCHCHC*", "rev-vdW-DF2": [-0.56, 0.98, 3.1, 4.8, 6.1], "r²SCAN+rVV10": [-0.74, 0.96, 3.2, 4.9, 6.2], "optB88-vdW": [-0.52, 1.02, 2.5, 4.4, 5.7], "RPBE": [-0.53, 1.0, 2.8, 4.6, 5.9], "bonds_at_the_saddle": "C–C 1.95 Å", "log10_prefactor": 13.4}, {"step": "CCHCHCHCCHCHC* → CHCHCHC* + CCHCHC*", "rev-vdW-DF2": [0.26, 1.37, -0.4, 2.1, 3.9], "r²SCAN+rVV10": [0.2, 1.45, -1.3, 1.3, 3.2], "optB88-vdW": [0.35, 1.34, -0.1, 2.3, 4.1], "RPBE": [0.24, 1.23, 1.1, 3.3, 4.9], "bonds_at_the_saddle": "C–C 1.98 Å", "log10_prefactor": 14.1}, {"step": "cyclo[CCHCHCHCH]* → CHCHCHCHC*", "rev-vdW-DF2": [-0.57, 0.85, 4.3, 5.8, 6.9], "r²SCAN+rVV10": [-0.67, 0.87, 4.1, 5.6, 6.7], "optB88-vdW": [-0.51, 0.9, 3.8, 5.4, 6.5], "RPBE": [-0.5, 0.89, 3.9, 5.4, 6.6], "bonds_at_the_saddle": "C–C 1.98 Å", "log10_prefactor": 13.3}, {"step": "CHCHCHCHC* → CCHCHCHC* + H*", "rev-vdW-DF2": [-0.23, 0.39, 10.6, 11.1, 11.6], "r²SCAN+rVV10": [-0.3, 0.35, 11.0, 11.5, 11.9], "optB88-vdW": [-0.21, 0.42, 10.2, 10.8, 11.3], "RPBE": [-0.27, 0.37, 10.8, 11.3, 11.7], "bonds_at_the_saddle": "C–H 1.50 Å", "log10_prefactor": 14.5}, {"step": "CCHCHCHC* → CHCHCHC* + C*", "rev-vdW-DF2": [0.58, 1.68, -4.7, -1.6, 0.5], "r²SCAN+rVV10": [0.44, 1.68, -4.7, -1.7, 0.5], "optB88-vdW": [0.71, 1.69, -4.8, -1.8, 0.4], "RPBE": [0.76, 1.72, -5.2, -2.0, 0.2], "bonds_at_the_saddle": "C–C 2.31 Å", "log10_prefactor": 13.1}, {"step": "CHCHCHC* → CCHCHC* + H*", "times": "2", "rev-vdW-DF2": [-0.25, 0.33, 10.8, 11.2, 11.5], "r²SCAN+rVV10": [-0.31, 0.3, 11.0, 11.4, 11.7], "optB88-vdW": [-0.21, 0.38, 10.2, 10.7, 11.1], "RPBE": [-0.23, 0.36, 10.4, 10.9, 11.3], "bonds_at_the_saddle": "C–H 1.57 Å", "log10_prefactor": 14.1}, {"step": "2 H* → H2*, with no saddle by assumption", "times": "11/2", "note": "Many starts of H2* fell apart as they relaxed on the learned potential PET-MAD, so the simulation lets it split and rejoin with no saddle, beside any path that has one. DFT didn't test that.", "reaction_energy_eV": {"rev-vdW-DF2": 0.57, "r²SCAN+rVV10": 0.62, "optB88-vdW": 0.53, "RPBE": 0.53}}, {"step": "H2* → H2(g)", "times": "11/2", "rev-vdW-DF2": [9.4, 10.2, 10.7], "r²SCAN+rVV10": [0.65, 0.65, 7.4, 8.6, 9.3], "optB88-vdW": [0.39, 0.39, 10.3, 10.9, 11.3], "RPBE": [0.22, 0.22, 12.0, 12.3, 12.6], "log10_prefactor": 14.3}, {"step": "Rh* → Rh(s)", "reaction_energy_eV": {"rev-vdW-DF2": -1.55, "r²SCAN+rVV10": -1.62, "optB88-vdW": -1.47, "RPBE": -1.36}}]}, {"dose": "H2O", "sum": "3 CCHCHC* + 26 H2O(g) + C* → 13 CO2(g) + 29 H2(g)", "steps": [{"step": "CCHCHC* → CHCHC* + C*", "times": "3", "rev-vdW-DF2": [0.54, 1.53, -2.7, 0.0, 2.0], "r²SCAN+rVV10": [0.39, 1.54, -2.8, 0.0, 1.9], "optB88-vdW": [0.56, 1.56, -3.1, -0.3, 1.7], "RPBE": [0.59, 1.58, -3.3, -0.4, 1.6], "bonds_at_the_saddle": "C–C 2.08 Å", "log10_prefactor": 13.5}, {"step": "CHCHC* → CHC* + CH*", "times": "3", "rev-vdW-DF2": [-0.07, 1.14, 2.0, 4.1, 5.5], "r²SCAN+rVV10": [-0.16, 1.19, 1.5, 3.6, 5.1], "optB88-vdW": [0.0, 1.17, 1.7, 3.8, 5.2], "RPBE": [-0.01, 1.18, 1.6, 3.7, 5.2], "bonds_at_the_saddle": "C–C 2.00 Å", "log10_prefactor": 14.1}, {"step": "H2O(g) → H2O*", "times": "26", "rev-vdW-DF2": [-0.5, 0.0, 5.3, 5.2, 5.2], "r²SCAN+rVV10": [-0.64, 0.0, 5.3, 5.2, 5.2], "optB88-vdW": [-0.51, 0.0, 5.3, 5.2, 5.2], "RPBE": [-0.08, 0.0, 3.7, 3.8, 3.9]}, {"step": "CHC* → CH* + C*", "times": "3", "rev-vdW-DF2": [-0.45, 0.87, 3.6, 5.2, 6.3], "r²SCAN+rVV10": [-0.57, 0.85, 3.9, 5.4, 6.5], "optB88-vdW": [-0.45, 0.86, 3.7, 5.2, 6.3], "RPBE": [-0.42, 0.87, 3.6, 5.1, 6.3], "bonds_at_the_saddle": "C–C 2.29 Å", "log10_prefactor": 12.8}, {"step": "CH* → C* + H*", "times": "6", "rev-vdW-DF2": [0.28, 1.03, 3.5, 5.2, 6.4], "r²SCAN+rVV10": [0.17, 0.98, 3.9, 5.6, 6.8], "optB88-vdW": [0.35, 1.09, 2.8, 4.6, 5.9], "RPBE": [0.37, 1.1, 2.7, 4.5, 5.9], "bonds_at_the_saddle": "C–H 1.61 Å", "log10_prefactor": 14.2}, {"step": "2 H* → H2*, with no saddle by assumption", "times": "29", "values": "as above"}, {"step": "H2* → H2(g)", "times": "29", "values": "as above"}, {"step": "CO2* → CO2(g)", "times": "13", "rev-vdW-DF2": [0.17, 0.17, 12.3, 12.4, 12.5], "r²SCAN+rVV10": [0.27, 0.27, 11.3, 11.6, 11.8], "optB88-vdW": [0.23, 0.23, 11.7, 11.9, 12.1], "RPBE": [-0.11, 0.0, 13.0, 13.1, 13.1], "log10_prefactor": 14.0}, {"step": "H2O* + O* → 2 OH*", "times": "26", "rev-vdW-DF2": [0.26, 0.37, 8.8, 9.2, 9.6], "r²SCAN+rVV10": [0.11, 0.37, 8.7, 9.2, 9.5], "optB88-vdW": [0.26, 0.38, 8.7, 9.2, 9.5], "RPBE": [0.53, 0.53, 6.8, 7.7, 8.5], "bonds_at_the_saddle": "O–H 1.32 Å, H–O 1.14 Å", "log10_prefactor": 12.5}, {"step": "OH* → H* + O*", "times": "52", "rev-vdW-DF2": [-0.29, 1.0, 4.3, 5.8, 6.9], "r²SCAN+rVV10": [-0.29, 1.11, 3.1, 4.8, 6.1], "optB88-vdW": [-0.25, 1.05, 3.8, 5.4, 6.6], "RPBE": [-0.3, 0.97, 4.6, 6.1, 7.1], "bonds_at_the_saddle": "O–H 1.36 Å", "log10_prefactor": 14.6}, {"step": "C* + O* → CO*", "times": "13", "rev-vdW-DF2": [-0.96, 1.84, -6.1, -2.7, -0.3], "r²SCAN+rVV10": [-0.79, 2.03, -8.2, -4.4, -1.8], "optB88-vdW": [-1.0, 1.84, -6.1, -2.7, -0.3], "RPBE": [-1.24, 1.8, -5.7, -2.4, 0.0], "bonds_at_the_saddle": "C–O 1.86 Å", "log10_prefactor": 13.5}, {"step": "CO* + O* → CO2*", "times": "13", "rev-vdW-DF2": [0.95, 1.43, -2.1, 0.6, 2.5], "r²SCAN+rVV10": [1.12, 1.54, -3.2, -0.3, 1.7], "optB88-vdW": [0.86, 1.39, -1.6, 1.0, 2.9], "RPBE": [0.38, 1.36, -1.2, 1.3, 3.1], "bonds_at_the_saddle": "O–C 1.78 Å", "log10_prefactor": 13.2}]}]}, "competing_reactions": {"fastest_steps_of_each_reactant_and_ligand": {"Rh(cod)(Cp)*": [{"step": "Rh(cod)(Cp)* → Rh(cyclo[CCHCHCHCH])(cod)* + H*", "values": "as above"}, {"step": "Rh(cod)(Cp)* → Rh(cod)* + (Cp)*", "note": "Its top isn't a converged saddle, but is held where a learned potential's was.", "rev-vdW-DF2": [-2.05, 7.8, 8.6, 9.2], "r²SCAN+rVV10": [-2.19, 0.5, 7.6, 8.4, 9.0], "optB88-vdW": [-2.1, 0.4, 8.7, 9.3, 9.8], "RPBE": [-1.43, 0.6, 6.5, 7.5, 8.2], "log10_prefactor": 12.8}, {"step": "Rh(cod)(Cp)* → Rh(cyclo[CH2CH2CHCHCH2CHCHCH])(Cp)* + H*", "rev-vdW-DF2": [-1.56, 0.83, 5.7, 7.0, 8.0], "r²SCAN+rVV10": [-1.82, 0.88, 5.2, 6.6, 7.6], "optB88-vdW": [-1.47, 0.77, 6.3, 7.5, 8.4], "RPBE": [-0.27, 0.9, 5.0, 6.4, 7.5], "bonds_at_the_saddle": "C–H 1.56 Å", "log10_prefactor": 14.3}, {"step": "Rh(cod)(Cp)* → Rh(cod)Cp(g)", "rev-vdW-DF2": [1.54, 1.54, 1.6, 4.4, 6.3], "r²SCAN+rVV10": [1.93, 1.93, -2.5, 1.0, 3.5], "optB88-vdW": [1.51, 1.51, 2.0, 4.8, 6.6], "RPBE": [-0.18, 0.0, 13.0, 13.1, 13.1], "log10_prefactor": 18.0}], "H2O*": [{"step": "H2O* → H2O(g)", "rev-vdW-DF2": [0.5, 0.5, 10.1, 10.8, 11.3], "r²SCAN+rVV10": [0.64, 0.64, 8.6, 9.6, 10.2], "optB88-vdW": [0.51, 0.51, 10.0, 10.7, 11.2], "RPBE": [0.08, 0.08, 13.0, 13.1, 13.1], "log10_prefactor": 15.2}, {"step": "H2O* + O* → 2 OH*", "values": "as above"}, {"step": "H2O* → OH* + H*", "rev-vdW-DF2": [-0.03, 0.92, 4.4, 5.8, 6.7], "r²SCAN+rVV10": [-0.17, 0.97, 3.9, 5.4, 6.4], "optB88-vdW": [0.01, 0.95, 4.1, 5.5, 6.5], "RPBE": [0.24, 1.01, 3.5, 5.0, 6.1], "bonds_at_the_saddle": "O–H 1.53 Å", "log10_prefactor": 13.9}], "cod*": [{"step": "cod* → cyclo[CH2CH2CHCHCH2CHCHCH]* + H*", "rev-vdW-DF2": [-0.63, 0.23, 11.5, 11.7, 11.9], "r²SCAN+rVV10": [-0.7, 0.22, 11.5, 11.7, 11.9], "optB88-vdW": [-0.54, 0.31, 10.6, 11.0, 11.3], "RPBE": [-0.46, 0.35, 10.1, 10.6, 11.0], "bonds_at_the_saddle": "C–H 1.33 Å", "log10_prefactor": 13.7}, {"step": "cod* → cod(g)", "rev-vdW-DF2": [2.06, 2.06, -3.5, 0.4, 3.1], "r²SCAN+rVV10": [2.57, 2.57, -9.0, -4.1, -0.8], "optB88-vdW": [1.95, 1.95, -2.3, 1.3, 3.9], "RPBE": [-0.06, 0.0, 13.0, 13.1, 13.1], "log10_prefactor": 18.5}], "(Cp)*": [{"step": "(Cp)* → cyclo[CCHCHCHCH]* + H*", "rev-vdW-DF2": [0.69, 1.13, 2.8, 4.7, 6.0], "r²SCAN+rVV10": [0.66, 1.16, 2.6, 4.5, 5.9], "optB88-vdW": [0.74, 1.19, 2.3, 4.2, 5.6], "RPBE": [0.74, 1.19, 2.3, 4.2, 5.6], "bonds_at_the_saddle": "C–H 1.71 Å", "log10_prefactor": 14.7}, {"step": "(Cp)* → CHCHCHCHCH*", "rev-vdW-DF2": [0.36, 1.14, 1.6, 3.6, 5.0], "r²SCAN+rVV10": [0.31, 1.17, 1.3, 3.3, 4.8], "optB88-vdW": [0.44, 1.2, 0.9, 3.0, 4.5], "RPBE": [1.23, 0.6, 2.8, 4.3], "bonds_at_the_saddle": "C–C 1.99 Å", "log10_prefactor": 13.6}]}, "the_precursor_alone": {"about": "One dose and purge of the precursor on the clean face at 400 °C, in rev-vdW-DF2's simulation.", "gases_given_off_less_taken_up_per_nm2": {"H2(g)": 7.0, "Rh(cod)Cp(g)": -1.3}, "left_on_each_nm2": {"CCHCHC*": 4.2, "C*": 0.19}, "one_of_its_routes": "Rh(cod)Cp(g) → Rh(s) + 13/4 CCHCHC* + 21/4 H2(g)", "steps": [{"step": "Rh(cod)Cp(g) → Rh(cod)(Cp)*", "values": "as above"}, {"step": "Rh(cod)(Cp)* → Rh(cyclo[CCHCHCHCH])(cod)* + H*", "values": "as above"}, {"step": "Rh(cyclo[CCHCHCHCH])(cod)* → Rh(cod)* + cyclo[CCHCHCHCH]*", "values": "as above"}, {"step": "Rh(cod)* → Rh(cyclo[CH2CH2CHCHCH2CHCHCH])* + H*", "values": "as above"}, {"step": "Rh(cyclo[CH2CH2CHCHCH2CHCHCH])* → Rh* + cyclo[CH2CH2CHCHCH2CHCHCH]*", "values": "as above"}, {"step": "cyclo[CH2CH2CHCHCH2CHCHCH]* → cyclo[CH2CHCHCHCH2CHCHCH]* + H*", "values": "as above"}, {"step": "cyclo[CH2CHCHCHCH2CHCHCH]* → cyclo[CCHCH2CHCHCHCH2CH]* + H*", "values": "as above"}, {"step": "cyclo[CCHCH2CHCHCHCH2CH]* → cyclo[CCCH2CHCHCHCH2CH]* + H*", "values": "as above"}, {"step": "cyclo[CCCH2CHCHCHCH2CH]* → cyclo[CCCH2CHCHCCH2CH]* + H*", "values": "as above"}, {"step": "cyclo[CCCH2CHCHCCH2CH]* → cyclo[CCCH2CHCHCCHCH]* + H*", "values": "as above"}, {"step": "cyclo[CCCH2CHCHCCHCH]* → cyclo[CCCHCHCCHCHCH]* + H*", "values": "as above"}, {"step": "cyclo[CCCHCHCCHCHCH]* → CCHCHCHCCHCHC*", "values": "as above"}, {"step": "cyclo[CCHCHCHCH]* → CHCHCHCHC*", "values": "as above"}, {"step": "CHCHCHCHC* → CCHCHCHC* + H*", "values": "as above"}, {"step": "CCHCHCHC* → CHCHCHC* + C*", "times": "3/4", "values": "as above"}, {"step": "Rh* → Rh(s)", "values": "as above"}, {"step": "CCHCHCHCCHCHC* → CHCHCHC* + CCHCHC*", "times": "5/4", "values": "as above"}, {"step": "CHCHCHC* → CCHCHC* + H*", "times": "2", "values": "as above"}, {"step": "C* + H* → CH*", "times": "1/2", "rev-vdW-DF2": [-0.28, 0.74, 5.5, 6.9, 7.8], "r²SCAN+rVV10": [-0.17, 0.82, 4.7, 6.2, 7.3], "optB88-vdW": [-0.35, 0.74, 5.5, 6.9, 7.9], "RPBE": [-0.37, 0.73, 5.6, 7.0, 8.0], "bonds_at_the_saddle": "C–H 1.61 Å", "log10_prefactor": 13.4}, {"step": "CH* + C* → CHC*", "times": "1/4", "rev-vdW-DF2": [0.45, 1.33, -1.1, 1.3, 3.1], "r²SCAN+rVV10": [0.57, 1.42, -2.1, 0.5, 2.4], "optB88-vdW": [0.45, 1.31, -1.0, 1.5, 3.2], "RPBE": [0.42, 1.3, -0.8, 1.6, 3.3], "bonds_at_the_saddle": "C–C 2.29 Å", "log10_prefactor": 13.0}, {"step": "CHC* + CH* → CHCHC*", "times": "1/4", "rev-vdW-DF2": [0.07, 1.21, 0.1, 2.3, 3.9], "r²SCAN+rVV10": [0.16, 1.35, -1.4, 1.2, 2.9], "optB88-vdW": [0.0, 1.17, 0.5, 2.7, 4.2], "RPBE": [0.01, 1.19, 0.3, 2.5, 4.1], "bonds_at_the_saddle": "C–C 2.00 Å", "log10_prefactor": 13.0}, {"step": "CCHCHCHC* + CHCHC* → CCHCHCHCCHCHC*", "times": "1/4", "rev-vdW-DF2": [-0.22, 1.1, 1.2, 3.2, 4.7], "r²SCAN+rVV10": [-0.16, 1.21, -0.1, 2.2, 3.8], "optB88-vdW": [-0.2, 1.08, 1.4, 3.4, 4.8], "RPBE": [-0.06, 1.16, 0.5, 2.7, 4.2], "bonds_at_the_saddle": "C–C 2.01 Å", "log10_prefactor": 12.9}, {"step": "2 H* → H2*, with no saddle by assumption", "times": "21/4", "values": "as above"}, {"step": "H2* → H2(g)", "times": "21/4", "values": "as above"}]}, "by_thermodynamics": {"about": "Each reactant's most favourable overall reaction by itself or with the film, whatever its rate, among the calculated solids and this network's gases, by rev-vdW-DF2's free energy at 300 °C.", "Rh(cod)Cp": {"reaction": "Rh(cod)Cp(g) → Rh(s) + 35/4 C(s) + 17/4 CH4(g)", "electronic energy, and free energy at 200, 300 and 400 °C with each gas at 1 bar, in eV": {"rev-vdW-DF2": [-5.31, -7.59, -8.02, -8.43], "r²SCAN+rVV10": [-5.47, -7.75, -8.17, -8.58], "optB88-vdW": [-5.5, -7.78, -8.2, -8.61], "RPBE": [-4.63, -6.91, -7.34, -7.74]}, "agreement": "The functionals agree on the sign at 300 °C, where they differ by up to 0.86 eV, or 11% of its mean size."}, "H2O": "none"}, "decomposition_in_the_gas": {"method": "Single points in Gaussian bases in our DFT code, on PBE0-D3(BJ) structures, for the single steps that a search with the learned potential OrbMol-v2 found likeliest. Saddles have transition-state theory's rates, and bonds that break without one a ceiling, from rejoining at every collision. The rates are for 10 Pa of the vapour in 100 Pa of N2, and are forward ones alone, so less is lost where the products rejoin. Surfaces, chains and routes of several steps aren't counted, and can be far faster. Against 5 measured rates of silanes' and aluminium alkyls' eliminations at high pressure, the rates were off by a mean factor of 18.1 in ωB97M-V, 19.8 in PBE0-D3(BJ) and 86.0 in r²SCAN-D4. As free-energy barriers, in ωB97M-V, 8 differences between them of over 0.2 eV (0.68 on average) were 29% off, and 100% had the right sign. So ωB97M-V missed our pass mark (tenfold, with differences under 50% off and 85% right in sign). No transition metal's rate was checked, nor the slowing at low pressure. These rates aren't in the simulation.", "Rh(cod)Cp": {"fastest_at_400_°C": "Rh(cod)Cp → RhCp + cod", "doubts": ["A cyclic diene can pass its hydrogens to the metal and on to another ligand, or lose them as H2, in several steps, which the total lacks.", "Some of these results are doubtful; see the notes after them."], "log10 of a ceiling on the calculated channels' forward rate per second at 200, 300 and 400 °C": {"ωB97M-V": [-16.3, -9.9, -5.5], "PBE0-D3(BJ)": [-18.6, -11.9, -7.1], "r²SCAN-D4": [-21.1, -14.0, -8.9], "ωB97M(2)": [-23.5, -15.9, -10.6], "CCSD(T)": [-22.4, -15.0, -9.7]}, "notes_on_the_results": {"doubts": ["The fastest channel, Rh(cod)Cp → RhCp + cod, needs a change of spin, so its real rate may be lower by many powers of ten.", "ωB97M-V's energy of Rh(cod)Cp → RhCp + cod is 55 kJ/mol below CCSD(T)'s 396 (both electronic), so the main value is unsure."]}}, "H2O": {"fastest_at_400_°C": "H2O → OH + H", "log10 of a ceiling on the calculated channels' forward rate per second at 200, 300 and 400 °C": {"ωB97M-V": [-45.4, -36.0, -29.4], "PBE0-D3(BJ)": [-44.1, -35.0, -28.5], "r²SCAN-D4": [-44.1, -34.9, -28.5], "ωB97M(2)": [-45.7, -36.3, -29.6], "CCSD(T)": [-45.7, -36.3, -29.6]}}}}, "simulated_growth": {"about": "Simulated every 25 °C. Growth is the metal's atoms a nm² in the last cycle, and counts from 0.15. It's unlimited, as in chemical vapour deposition, if it's over 30 or if a dose of the precursor by itself still deposits over a quarter as much after 200 to 1,900 s of it, on the shared steps, which lack any traps or routes that this cycle's add. That deposit may then still be changing, by tenfold or more. What one reactant deposits otherwise is named at about that share, and etching is a net loss of the metal. Such rates assume an endless supply of gas. Self-limited growth needn't be saturated, since the cycle may clear the residues that stop a reactant by itself. A window is where growth is self-limited, the metal's share of the deposit is within 9 at.% of the film's, the precursor doesn't go on depositing with its residues, and no foreign solid is named. One is named only if it's favoured at the end of every dose (in unlimited growth, of the precursor's), among the elements and the incomplete set of compounds, nearly all binary, that were calculated. The face also has to hold over one atom a nm² of each of its foreign elements, even if only in whole ligands, so a solid may be favoured within a window too. Of several, the one that gains most for each of its atoms is named, though another may be more stable. Where the cycles swing, and no solid passes that test in all of them, one that passes it in over half of them is named. Wherever growth passed those tests as self-limited, up to five cycles were also run with the precursor's dose 100 times as long, and likewise with that of any co-reactant with Al or Zn. The precursor's part of a deposit is its metal, and that co-reactant's is all the rest. Unless that part was then under 4.5 atoms a nm², or under 7.5 times the usual growth, whole runs followed with the dose 10 and 100 times as long, and one that swings gives its mean. A rise from one length to the next is steep if each usual dose's length adds over 0.15 atoms a nm², and over a quarter of the usual growth. Growth doesn't count as self-limited where that part passes 45 atoms a nm² (80 for the precursor on a metal, with a co-reactant of Si or B, or with one of Al or Zn where the precursor alone deposits under 0.15) with or after a steep rise, even if it then levels off. Where the hundredfold dose gave under 45, but over 13.5 and over 22.5 times the usual growth, a dose 1,000 times as long was run too, which counts only if its own rise is steep. All those runs start from the clean face, which a longer dose can poison sooner, so a rise can be missed. The amounts are given up to 400 °C, and not for the further runs. All four functionals put every checked deposition from a halide, a carbonyl or RuO4 too far uphill, by about half of its enthalpy's mean size, so a lack of growth, or etching, may be false even where they agree.", "doubt": "The precursor's carbon has no sink in the model's main runs, so any that stays shuts the face, and limits the growth by assumption. A lack of deposition by the precursor alone, or a window's upper end, is therefore no sign that it's stable. In the other limit, if its carbon can also become graphite with no barrier, which may be too easy, the precursor alone first goes on depositing at 375 °C in rev-vdW-DF2. Only bare C atoms and chains become graphite, so any other fragments can jam the face, and delay that by over 100 K. At 350 °C in rev-vdW-DF2; 325 to 375 °C in optB88-vdW the cycles don't settle, but swing, and their mean is given. Such swings need the model's uniform layer, and may not be real. Whether rev-vdW-DF2 has a window rests on which adsorbates are assumed to crowd each other.", "rev-vdW-DF2": {"outcomes": {"50 to 300 °C": "no growth of Rh, with solid C favoured", "325 to 350 °C": "self-limited growth, with solid C favoured", "375 to 650 °C": "self-limited growth"}, "°C": [100, 150, 200, 250, 300, 350, 400], "Rh in a cycle": [0, 0, 0, 0, 0, 0.34, 1.4], "Rh from the precursor alone, with no sink for its carbon": [0, 0, 0, 0, 0, 0, 0], "Rh from the precursor alone, if its residues can form solids, and its carbon graphite, with no barrier": [0, 0, 0, 0, 0, 0, 1.6], "where_the_layer_swings_from_cycle_to_cycle_so_that_the_last_ones'_mean_is_given": "325 to 350 °C", "C left in broken ligands by its first dose": [8.2, 8.2, 9.7, 18, 18, 18, 17], "at_300_°C_where_the_cycles_give_no_growth": {"left_on_each_nm2": {"O*": 8.0, "CCHCHC*": 3.8, "CCHCHCHC*": 0.43}, "most_limiting_step": "CCHCHC* → CHCHC* + C*, in the dose and purge of H2O. Its barrier on the bare face is 1.53 eV. Made ten times faster both ways, it raises the growth a few cycles later from 0.00072 to 0.19, the most of 24 tried that pile up no residue. Over the last 20 of 200 more cycles the mean growth is 0.19 with that haste, and 0.00056 without."}}, "r²SCAN+rVV10": {"outcomes": {"50 to 350 °C": "no growth of Rh, with solid C favoured", "375 °C": "self-limited growth, with solid C favoured", "400 to 650 °C": "self-limited growth"}, "°C": [100, 150, 200, 250, 300, 350, 400], "Rh in a cycle": [0, 0, 0, 0, 0, 0, 1.4], "Rh from the precursor alone, with no sink for its carbon": [0, 0, 0, 0, 0, 0, 0], "Rh from the precursor alone, if its residues can form solids, and its carbon graphite, with no barrier": [0, 0, 0, 0, 0, 0, 0.73], "C left in broken ligands by its first dose": [8.3, 8.7, 10, 18, 18, 18, 18], "at_350_°C_where_the_cycles_give_no_growth": {"left_on_each_nm2": {"O*": 8.0, "CCHCHC*": 4.4}, "most_limiting_step": "H2* → H2(g), in the dose and purge of H2O. Its barrier on the bare face is 0.65 eV. Made ten times faster both ways, it raises the growth a few cycles later from 0.0045 to 0.03, the most of 34 tried that pile up no residue. Over the last 20 of 200 more cycles the mean growth is 0.03 with that haste, and 0.0045 without."}}, "optB88-vdW": {"outcomes": {"50 to 325 °C": "no growth of Rh, with solid C favoured", "350 to 375 °C": "self-limited growth, with solid C favoured", "400 to 650 °C": "self-limited growth"}, "°C": [100, 150, 200, 250, 300, 350, 400], "Rh in a cycle": [0, 0, 0, 0, 0, 0.16, 1.4], "Rh from the precursor alone, with no sink for its carbon": [0, 0, 0.023, 0, 0, 0, 0], "Rh from the precursor alone, if its residues can form solids, and its carbon graphite, with no barrier": [0, 0, 0.023, 0, 0, 0.0087, 0.7], "where_the_layer_swings_from_cycle_to_cycle_so_that_the_last_ones'_mean_is_given": "325 to 375 °C", "C left in broken ligands by its first dose": [8.4, 8.6, 9.2, 18, 18, 18, 18], "at_325_°C_where_the_cycles_give_no_growth": {"left_on_each_nm2": {"O*": 7.8, "CCHCHC*": 3.7, "CCHCHCHC*": 0.41, "C*": 0.11}}}, "RPBE": {"outcomes": {"50 to 650 °C": "no growth of Rh"}, "°C": [100, 150, 200, 250, 300, 350, 400], "Rh in a cycle": [0, 0, 0, 0, 0, 0, 0], "Rh from the precursor alone, with no sink for its carbon": [0, 0, 0, 0, 0, 0, 0], "Rh from the precursor alone, if its residues can form solids, and its carbon graphite, with no barrier": [0, 0, 0, 0, 0, 0, 0], "C left in broken ligands by its first dose": [0, 0, 0, 0, 0, 0, 0], "at_400_°C_where_the_cycles_give_no_growth": {"left_on_each_nm2": {"O*": 6.8}, "most_limiting_step": "Rh(cod)(Cp)* → Rh(cyclo[CCHCHCHCH])(cod)* + H*, in the dose and purge of Rh(cod)Cp. Its barrier on the bare face is 0.65 eV. Made ten times faster both ways, it raises the growth a few cycles later from 6.8e-06 to 4.7e-05, the most of 34 tried that pile up no residue. Over the last 20 of 200 more cycles the mean growth is 5.7e-05 with that haste, and 6.8e-06 without."}}, "rev-vdW-DF2, if every adsorbate crowds every other": {"50 to 550 °C": "no growth of Rh, with solid C favoured", "575 to 600 °C": "self-limited growth, with solid C favoured", "625 to 650 °C": "self-limited growth"}}, "one_simulated_cycle": {"about": "Cycle 3 of rev-vdW-DF2's simulation at 400 °C, on each nm². Only the largest amounts are given.", "doses": [{"dose": "Rh(cod)Cp", "gases_given_off_less_taken_up": {"H2(g)": 5.5, "H2O(g)": 2.7, "CO(g)": 1.7, "Rh(cod)Cp(g)": -1.4, "CO2(g)": 1.1}, "left_after_its_purge": {"CCHCHC*": 3.7, "O*": 1.4, "C*": 0.64}}, {"dose": "H2O", "gases_given_off_less_taken_up": {"H2(g)": 41, "H2O(g)": -38, "CO2(g)": 15, "CO(g)": 0.18, "O2(g)": 0.053}, "left_after_its_purge": {"O*": 8.0}}]}, "simulated_window_up_to_400_°C": {"rev-vdW-DF2": "375 to 400 °C", "r²SCAN+rVV10": "400 °C", "optB88-vdW": "400 °C", "RPBE": "none", "agreement": "The functionals disagree on whether there is one.", "rev-vdW-DF2, if every adsorbate crowds every other": "none", "what the precursor's own deposition leaves of each window if its carbon can also become graphite with no barrier": {"rev-vdW-DF2": "none", "r²SCAN+rVV10": "none", "optB88-vdW": "none"}, "caveat": "Within rev-vdW-DF2's window, a long dose of the precursor by itself favours solid C. It might go on decomposing on that solid, which the model can't show, so a real window may end far lower.", "solids_within_a_cycle": "At 400 °C rev-vdW-DF2 favours solid C after Rh(cod)Cp, by 0.82 eV an atom. The model keeps such atoms on top, for another dose to remove, so a real film may be less pure, or that solid.", "self-limited growth, without the window's other conditions": {"rev-vdW-DF2": "325 to 400 °C", "r²SCAN+rVV10": "375 to 400 °C", "optB88-vdW": "350 to 400 °C", "RPBE": "none"}}}